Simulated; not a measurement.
{"formula": "SnO2", "space_group": "Pa-3", "property": "elastic stiffness", "method": {"name": "r²SCAN, from the stresses under strains of about 1% with the atoms relaxed, at 0 K", "program": "dft", "known_error": "In our tests of r²SCAN on semiconductors and insulators without moments, the bulk modulus was typically 6% from the measured one (167 crystals), and the shear modulus 4%, mostly too high (57)."}, "notes": ["The constants are the independent ones, in Voigt's notation.", "The first three moduli are a polycrystal's, as Hill's means of Reuss's and Voigt's bounds, and they give the sound speeds and the Debye temperature. The hydrostatic bulk modulus is a single crystal's, in the limit of zero pressure. The minimum conductivity is Cahill's estimate of what vibrations alone would carry in the same solid fully disordered, at high temperature, and isn't the crystal's.", "An elastically stable crystal can still have unstable vibrations.", "The values leave out spin–orbit coupling.", "The remaining notes are on the crystal's structure and ground state.", "The gap of an oxide of Zn, Cd, In or tetravalent Sn in r²SCAN is often half the real one."], "structure": {"cell": {"a": 5.101}, "sites": [["Sn", "4a", 0, 0, 0], ["O", "8c", 0.3397, 0.3397, 0.3397]], "relaxed_in": "r²SCAN", "starting_structure": "a calculated one from the Materials Project"}, "values": {"bulk_modulus_GPa": 229, "shear_modulus_GPa": 117, "young_modulus_GPa": 301, "poisson_ratio": 0.28, "elastically_stable": true, "elastic_constants_GPa": {"C11": 377, "C12": 156, "C44": 122}, "density_g_per_cm3": 7.54, "hydrostatic_bulk_modulus_GPa": 229, "bulk_modulus_bounds_GPa": [229, 229], "shear_modulus_bounds_GPa": [117, 118], "universal_anisotropy_index": 0.01, "bulk_over_shear_modulus": 1.96, "young_moduli_along_x_y_z_GPa": [286, 286, 286], "linear_compressibilities_along_x_y_z_per_TPa": [1.45, 1.45, 1.45], "longitudinal_sound_speed_km_per_s": 7.15, "transverse_sound_speed_km_per_s": 3.94, "mean_sound_speed_km_per_s": 4.4, "debye_temperature_K": 587, "minimum_lattice_thermal_conductivity_W_per_m_K": 1.7}, "measured": ["Measured on SnO2 (rutile, P42/mnm): Debye temperature 563 K.", "Measured on SnO2 (P42/mnm): Debye temperature 570 K.", "Measured on SnO2 (P42/mnm): Poisson's ratio 0.291 (polycrystal, 293 K).", "Measured on SnO2 (P42/mnm): Poisson's ratio 0.29 (single crystal, Voigt-Reuss-Hill average of ultrasonic elastic constants).", "Measured on SnO2 (P42/mnm): Young's modulus 263 GPa (298 K).", "Measured on SnO2 (P42/mnm): Young's modulus 236 GPa (298 K).", "Measured: bulk modulus 246 GPa (powder, multi-anvil X-ray diffraction).", "Measured: bulk modulus 252 GPa (powder, multi-anvil X-ray diffraction).", "Measured on SnO2 (cassiterite, P42/mnm): density 6.99 g/cm³ (gem-quality mineral).", "Measured on SnO2 (tetragonal, hexagonal or orthorhombic): density 6.95 g/cm³.", "Measured on SnO2 (P42/mnm): density 7 g/cm³ (288 to 298 K).", "Measured on SnO2 (rutile, P42/mnm): longitudinal speed of sound 7.062 km/s (298 K, Hill average from single-crystal constants, ultrasonic pulse).", "Measured on SnO2 (P42/mnm): longitudinal speed of sound 7.05 km/s.", "Measured on SnO2 (cassiterite, P42/mnm): longitudinal speed of sound 6.95 km/s (mean value for mineral).", "Measured on SnO2 (P42/mnm): mean speed of sound 4.252 km/s (single crystal, Voigt-Reuss-Hill average of ultrasonic elastic constants).", "Measured on SnO2 (P42/mnm): shear modulus 98 GPa (polycrystal, 293 K).", "Measured on SnO2 (rutile, P42/mnm): shear modulus 101.8 GPa.", "Measured on SnO2 (rutile, P42/mnm): shear modulus 101.67 GPa (298 K, Hill average from single-crystal constants, ultrasonic pulse).", "Measured on SnO2 (rutile, P42/mnm): transverse speed of sound 3.75 km/s (polycrystal)."], "ground_state": {"method": "r²SCAN", "program": "dft", "energy_above_hull_meV_per_atom": 99, "magnetic_order": "none"}, "notes_on_the_results": {"notes": ["The remaining notes are on the crystal's structure and ground state.", "The crystal lies 99 meV per atom above another structure of this formula, one from the Materials Project in space group P4_2/mnm."]}, "run_times": {"this_property": ["r²SCAN relaxation in a fixed cell for the elastic constants, 2 runs (12 atoms, 128 k-points, 3 steps): 6 to 8 s each on 16 vCPUs (AMD EPYC)."]}}